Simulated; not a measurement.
{"material": "RuSb on Si(110)", "family": "metallic compounds on silicon and germanium", "design": {"semiconductor": "Si", "face": "(110)", "contact": "RuSb"}, "name": "RuSb on Si(110)", "semiconductor": "Si", "semiconductor_face": "(110)", "contact": "RuSb", "contact_structure": "relaxed from COD 9009912", "contact_space_group": "Pnma", "spin": "none, so any magnetic order is left out", "terminating_element": null, "segregated_element": null, "method": "Periodic cells of alternating semiconductor and contact, each with two interfaces and its own orientation of the contact, which takes the strain. The learned potential PET-MAD chose each cell's endings and arrangement. Our DFT code then relaxed all but the semiconductor's middle in r²SCAN (PAW, 480 eV). A barrier joins r²SCAN's Fermi level to the bulk's HSE06 band edges through the electrostatic potential in that middle, with spin–orbit coupling in the valence edge. It and the interface energy are means of the cell's two interfaces. The interface energy is against the bulk semiconductor and the strained contact, whose strain energy is the learned potential's, at the chemical potentials given, which are in the middle of any range that is left free, and against the pure element for any added atoms. That with no reservoir has each cell at the potentials that favour it least, of those that the two crystals allow. A relaxation has settled once its forces are under 0.12 eV/Å and the next step promises under 0.03 eV, or once they are under 0.35 eV/Å and two steps have gained under 0.03 eV.", "check_against_measurements": {"summary": "This method failed its comparison with measurements on such contacts. Against published barriers of 12 compound contacts on Si and Ge, half of them sputtered nitrides and most with one reading, it was 0.30 eV off (root mean square). The difference between two contacts was 0.36 eV off, which is worse than the 0.26 eV of predicting none, and had the right sign in only 7 of 18 pairs that differ by 0.2 eV or more. Three of the nitrides, including the worst miss, had an amorphous layer at the interface, which the calculation lacks, but it fails without them too. SiGe and interface energies are unchecked. So these values are this method's, and aren't known to be a real contact's.", "properties": {}}, "notes": ["every interface is clean and at 0 K; the search lets the outer 3 to 4 Å of each crystal mix, which for a reactive metal can take up most or all of the contact, as that may be only 11 Å thick", "the search is short and can miss the lowest arrangement, and the barriers have no image lowering or band bending", "the k-mesh is shifted to leave out the zone's centre, so states at a band's very edge aren't sampled; a negative barrier means that the Fermi level lies in the band, and its size is rough", "VASP supplied the band edges' small steps from the k-mesh to the true extrema, and the spin–orbit shift"], "caution": "Some of these results are doubtful; see the notes after them.", "electron_barrier_eV": 0.46, "hole_barrier_eV": 0.66, "hse06_band_gap_eV": 1.12, "interface_energy_J_per_m2": -0.12, "interface_energy_with_no_reservoir_J_per_m2": 0.03, "values_are": "means over the cells", "cells_without_a_result": 0, "barrier_standard_error_eV": 0.14, "barrier_standard_error_is": "from the 0.14 eV by which such a contact's cells usually scatter", "chemical_potentials_against_the_elements_eV": {"Si": 0.0, "Ru": -0.15, "Sb": -0.15}, "cells": [{"contact_face": "(001)", "contact_strains_percent": [0.1, -6.9], "area_angstrom2": 104.6, "formula": "Ru63Sb50Si141", "electron_barrier_eV": 0.46, "hole_barrier_eV": 0.66, "interface_energy_J_per_m2": -0.12, "k_mesh": [4, 2, 1], "largest_force_eV_per_angstrom": 0.062, "relaxation_settled": true, "thickest_mixed_layer_angstrom": 2.3, "contact_atoms": 113, "contact_atoms_over_3.6_angstrom_from_the_semiconductors": 75, "structure_from_the_learned_potential": {"lattice_angstrom": [[3.846, 5.44, 0.0], [-11.539, 10.879, 0.0], [-1.637, 3.991, 45.647]], "species": ["Sb", "Sb", "Sb", "Sb", "Sb", "Sb", "Sb", "Sb", "Sb", "Sb", "Ru", "Ru", "Ru", "Ru", "Ru", "Ru", "Si", "Si", "Si", "Si", "Si", "Si", "Si", "Ru", "Si", "Ru", "Si", "Ru", "Ru", "Ru", "Si", "Ru", "Si", "Si", "Si", "Si", "Si", "Si", "Si", "Si", "Si", "Si", "Si", "Si", "Si", "Si", "Si", "Si", "Si", "Si", "Si", "Si", "Si", "Si", "Si", "Si", "Si", "Si", "Si", "Si", "Si", "Si", "Si", "Si", "Si", "Si", "Si", "Si", "Si", "Si", "Si", "Si", "Si", "Si", "Si", "Si", "Si", "Si", "Si", "Si", "Si", "Si", "Si", "Si", "Si", "Si", "Si", "Si", "Si", "Si", "Si", "Si", "Si", "Si", "Si", "Si", "Si", "Si", "Si", "Si", "Si", "Si", "Si", "Si", "Si", "Si", "Si", "Si", "Si", "Si", "Si", "Si", "Si", "Si", "Si", "Si", "Si", "Si", "Si", "Si", "Si", "Si", "Si", "Si", "Si", "Si", "Si", "Si", "Si", "Si", "Si", "Si", "Si", "Si", "Si", "Si", "Si", "Si", "Si", "Si", "Si", "Si", "Si", "Si", "Si", "Si", "Si", "Si", "Si", "Si", "Si", "Si", "Si", "Ru", "Ru", "Si", "Ru", "Si", "Si", "Si", "Si", "Si", "Si", "Si", "Si", "Ru", "Si", "Ru", "Ru", "Ru", "Ru", "Ru", "Ru", "Ru", "Sb", "Sb", "Sb", "Sb", "Sb", "Sb", "Sb", "Sb", "Sb", "Sb", "Ru", "Ru", "Ru", "Ru", "Ru", "Ru", "Ru", "Ru", "Ru", "Ru", "Sb", "Sb", "Sb", "Sb", "Sb", "Sb", "Sb", "Sb", "Sb", "Sb", "Ru", "Ru", "Ru", "Ru", "Ru", "Ru", "Ru", "Ru", "Ru", "Ru", "Sb", "Sb", "Sb", "Sb", "Sb", "Sb", "Sb", "Sb", "Sb", "Sb", "Ru", "Ru", "Ru", "Ru", "Ru", "Ru", "Ru", "Ru", "Ru", "Ru", "Sb", "Sb", "Sb", "Sb", "Sb", "Sb", "Sb", "Sb", "Sb", "Sb", "Ru", "Ru", "Ru", "Ru", "Ru", "Ru", "Ru", "Ru", "Ru", "Ru"], "cartesian_positions_angstrom": [[-7.814, 12.355, -17.592], [-5.905, 9.106, -17.565], [0.999, 7.989, -17.49], [-4.729, 5.728, -17.346], [2.43, 4.758, -17.187], [-1.544, 5.138, -16.722], [-4.786, 11.942, -16.526], [-9.851, 9.32, -16.454], [0.11, 1.923, -16.351], [-3.006, 8.321, -16.385], [-8.886, 11.642, -15.337], [-0.46, 7.082, -15.217], [-5.079, 9.608, -15.092], [-3.29, 5.98, -15.003], [-1.852, 3.198, -15.058], [-7.784, 15.989, -14.881], [-7.367, 10.041, -14.72], [-4.932, 7.44, -14.39], [1.783, 6.39, -14.141], [-8.072, 13.636, -14.183], [-0.269, 9.249, -14.198], [-0.323, 4.852, -14.148], [-3.682, 11.162, -13.973], [-6.14, 11.885, -13.732], [-10.193, 11.749, -13.391], [-9.534, 9.459, -13.398], [-1.831, 6.826, -13.335], [-7.073, 8.097, -13.173], [1.825, 4.208, -13.07], [-5.416, 5.579, -13.049], [-5.358, 9.751, -12.714], [-2.364, 4.582, -12.707], [-7.671, 10.438, -12.204], [-7.629, 15.253, -12.078], [-1.61, 2.387, -11.925], [-5.265, 13.107, -11.908], [1.068, 2.403, -11.691], [-0.187, 4.418, -11.702], [-3.264, 9.892, -11.591], [-5.873, 7.152, -11.479], [-4.233, 4.168, -11.391], [-2.013, 7.963, -11.312], [-7.676, 11.04, -9.861], [1.938, 6.781, -9.757], [-7.71, 16.22, -9.8], [-9.717, 12.252, -9.695], [-5.684, 12.313, -9.715], [0.003, 5.458, -9.598], [-3.784, 10.92, -9.516], [-1.983, 6.677, -9.412], [-3.887, 5.337, -9.375], [-5.699, 6.784, -9.252], [-7.711, 9.649, -7.844], [-1.879, 2.651, -7.753], [-7.712, 14.93, -7.803], [1.907, 2.69, -7.736], [-5.74, 13.656, -7.779], [0.01, 4.058, -7.711], [-3.808, 9.543, -7.622], [-1.939, 8.121, -7.588], [-3.823, 3.951, -7.555], [-5.788, 8.32, -7.573], [-5.766, 12.289, -5.817], [-1.921, 6.755, -5.712], [-5.771, 6.824, -5.748], [-9.626, 12.236, -5.786], [1.949, 6.773, -5.79], [-7.691, 10.906, -5.816], [-3.852, 5.432, -5.738], [-3.849, 10.924, -5.739], [-11.53, 10.837, -5.821], [0.013, 5.419, -5.778], [-7.693, 9.519, -3.846], [-3.846, 4.08, -3.846], [-3.846, 9.519, -3.846], [-7.693, 14.959, -3.846], [0.0, 4.08, -3.846], [-5.77, 13.599, -3.846], [-1.923, 8.159, -3.846], [-5.77, 8.159, -3.846], [-9.616, 13.599, -3.846], [-1.923, 2.72, -3.846], [-5.77, 12.239, -1.923], [-1.923, 6.8, -1.923], [-5.77, 6.8, -1.923], [-9.616, 12.239, -1.923], [1.923, 6.8, -1.923], [-7.693, 10.879, -1.923], [-3.846, 5.44, -1.923], [-3.846, 10.879, -1.923], [-11.539, 10.879, -1.923], [0.0, 5.44, -1.923], [-7.693, 9.519, 0.0], [-3.846, 4.08, 0.0], [-3.846, 9.519, 0.0], [-7.693, 14.959, 0.0], [0.0, 4.08, 0.0], [-5.77, 13.599, 0.0], [-1.923, 8.159, 0.0], [-5.77, 8.159, 0.0], [-9.616, 13.599, 0.0], [-1.923, 2.72, 0.0], [-5.77, 12.239, 1.923], [-1.923, 6.8, 1.923], [-5.77, 6.8, 1.923], [-9.616, 12.239, 1.923], [1.923, 6.8, 1.923], [-7.693, 10.879, 1.923], [-3.846, 5.44, 1.923], [-3.846, 10.879, 1.923], [-11.539, 10.879, 1.923], [0.0, 5.44, 1.923], [-7.693, 9.519, 3.846], [-3.846, 4.08, 3.846], [-3.846, 9.519, 3.846], [-7.693, 14.959, 3.846], [0.0, 4.08, 3.846], [-5.77, 13.599, 3.846], [-1.923, 8.159, 3.846], [-5.77, 8.159, 3.846], [-9.616, 13.599, 3.846], [-1.923, 2.72, 3.846], [-5.771, 12.184, 5.69], [-1.946, 6.817, 5.787], [-5.751, 6.786, 5.77], [-9.616, 12.211, 5.735], [1.917, 6.847, 5.865], [-7.693, 10.855, 5.731], [-3.841, 5.423, 5.773], [-3.83, 10.856, 5.815], [-11.568, 10.899, 5.782], [-0.01, 5.478, 5.782], [-5.828, 13.594, 7.508], [-7.705, 9.403, 7.569], [1.928, 2.74, 7.596], [-3.879, 4.08, 7.706], [-5.707, 8.159, 7.686], [0.01, 4.083, 7.692], [-1.943, 8.14, 7.751], [-7.696, 14.992, 7.71], [-3.831, 9.566, 7.832], [-1.934, 2.754, 7.888], [-7.879, 10.898, 9.307], [-5.924, 12.225, 9.368], [-9.692, 12.394, 9.581], [-1.914, 6.716, 9.629], [-5.857, 6.872, 9.66], [-3.847, 5.364, 9.682], [0.447, 5.148, 9.708], [-3.944, 10.995, 9.779], [-7.591, 16.147, 9.821], [-2.053, 1.99, 10.175], [-6.472, 13.685, 11.062], [-9.381, 10.478, 11.185], [-0.284, 6.731, 11.248], [-9.147, 13.924, 11.294], [2.134, 5.37, 11.335], [-5.991, 8.564, 11.463], [-7.053, 10.712, 11.577], [-3.819, 3.757, 11.541], [-5.036, 6.388, 11.959], [-2.044, 7.855, 12.178], [-3.947, 10.72, 12.222], [-0.427, 4.535, 12.273], [0.491, 1.032, 12.38], [-1.704, 2.571, 12.488], [-8.64, 8.834, 12.687], [-2.748, 5.506, 12.912], [-4.122, 8.372, 12.975], [-7.461, 14.912, 12.91], [-5.853, 12.124, 13.018], [-1.73, 9.976, 13.24], [1.177, 3.167, 13.358], [-6.872, 7.432, 13.439], [2.176, 5.574, 14.229], [-6.026, 9.793, 14.44], [-7.876, 12.9, 14.478], [-3.193, 3.334, 14.486], [-4.555, 6.501, 14.713], [-10.102, 10.086, 15.257], [-1.549, 5.88, 15.246], [-3.041, 9.098, 15.516], [-4.821, 12.381, 15.508], [-0.084, 2.594, 15.606], [-6.343, 6.036, 16.425], [-7.744, 9.196, 16.334], [-9.298, 12.245, 16.422], [0.662, 4.978, 16.259], [-0.773, 7.984, 16.436], [-5.01, 10.215, 16.936], [-6.69, 13.621, 16.964], [-0.383, 0.366, 16.867], [-2.059, 3.93, 16.913], [-3.475, 6.961, 17.027], [-5.872, 8.028, 17.935], [-7.376, 11.248, 17.89], [2.498, 3.608, 17.806], [1.175, 6.959, 17.852], [-4.429, 4.722, 17.888], [-3.445, 10.924, 18.918], [-8.84, 8.727, 18.852], [-10.4, 11.934, 18.915], [-0.353, 4.441, 18.817], [-1.866, 7.596, 18.947], [-4.263, 8.647, 19.831], [-5.8, 11.886, 19.809], [-7.357, 15.081, 19.801], [-1.189, 2.185, 19.803], [-2.712, 5.301, 19.808], [-6.971, 7.581, 20.4], [-8.504, 10.749, 20.4], [1.496, 3.22, 20.318], [-0.002, 6.434, 20.405], [-1.575, 9.7, 20.384], [-6.14, 9.836, 21.36], [-7.665, 13.034, 21.309], [2.357, 5.496, 21.284], [-3.046, 3.278, 21.357], [-4.58, 6.536, 21.281], [-3.234, 9.078, 22.296], [-4.675, 12.361, 22.342], [-10.181, 10.142, 22.338], [-0.054, 2.626, 22.286], [-1.658, 5.821, 22.316], [-6.147, 5.83, 23.235], [-7.81, 9.254, 23.276], [-9.262, 12.398, 23.214], [0.725, 4.905, 23.269], [-0.866, 8.13, 23.232], [-5.085, 10.291, 23.814], [-6.538, 13.47, 23.862], [-0.52, 0.6, 23.778], [-1.898, 3.735, 23.837], [-3.551, 7.006, 23.794], [-5.955, 7.984, 24.681], [-7.426, 11.251, 24.822], [2.65, 3.663, 24.648], [0.995, 6.991, 24.775], [-4.245, 4.704, 24.768], [-3.36, 10.849, 25.67], [-8.875, 8.677, 25.908], [-10.392, 12.038, 25.638], [-0.25, 4.421, 25.82], [-2.027, 7.62, 25.74], [-4.358, 8.7, 26.604], [-5.673, 11.685, 26.702], [-7.424, 15.305, 26.674], [-1.218, 2.175, 26.731], [-2.597, 5.217, 26.729], [-6.867, 7.376, 27.303], [-8.564, 10.907, 27.252], [1.604, 3.076, 27.239], [-0.123, 6.681, 27.25], [-1.444, 9.685, 27.231]]}, "structure_relaxed_in_r2scan": {"lattice_angstrom": [[3.846, 5.44, 0.0], [-11.539, 10.879, 0.0], [-1.762, 4.003, 45.625]], "species": ["Sb", "Sb", "Sb", "Sb", "Sb", "Sb", "Sb", "Sb", "Sb", "Sb", "Ru", "Ru", "Ru", "Ru", "Ru", "Ru", "Si", "Si", "Si", "Si", "Si", "Si", "Si", "Ru", "Si", "Ru", "Si", "Ru", "Ru", "Ru", "Si", "Ru", "Si", "Si", "Si", "Si", "Si", "Si", "Si", "Si", "Si", "Si", "Si", "Si", "Si", "Si", "Si", "Si", "Si", "Si", "Si", "Si", "Si", "Si", "Si", "Si", "Si", "Si", "Si", "Si", "Si", "Si", "Si", "Si", "Si", "Si", "Si", "Si", "Si", "Si", "Si", "Si", "Si", "Si", "Si", "Si", "Si", "Si", "Si", "Si", "Si", "Si", "Si", "Si", "Si", "Si", "Si", "Si", "Si", "Si", "Si", "Si", "Si", "Si", "Si", "Si", "Si", "Si", "Si", "Si", "Si", "Si", "Si", "Si", "Si", "Si", "Si", "Si", "Si", "Si", "Si", "Si", "Si", "Si", "Si", "Si", "Si", "Si", "Si", "Si", "Si", "Si", "Si", "Si", "Si", "Si", "Si", "Si", "Si", "Si", "Si", "Si", "Si", "Si", "Si", "Si", "Si", "Si", "Si", "Si", "Si", "Si", "Si", "Si", "Si", "Si", "Si", "Si", "Si", "Si", "Si", "Si", "Si", "Ru", "Ru", "Si", "Ru", "Si", "Si", "Si", "Si", "Si", "Si", "Si", "Si", "Ru", "Si", "Ru", "Ru", "Ru", "Ru", "Ru", "Ru", "Ru", "Sb", "Sb", "Sb", "Sb", "Sb", "Sb", "Sb", "Sb", "Sb", "Sb", "Ru", "Ru", "Ru", "Ru", "Ru", "Ru", "Ru", "Ru", "Ru", "Ru", "Sb", "Sb", "Sb", "Sb", "Sb", "Sb", "Sb", "Sb", "Sb", "Sb", "Ru", "Ru", "Ru", "Ru", "Ru", "Ru", "Ru", "Ru", "Ru", "Ru", "Sb", "Sb", "Sb", "Sb", "Sb", "Sb", "Sb", "Sb", "Sb", "Sb", "Ru", "Ru", "Ru", "Ru", "Ru", "Ru", "Ru", "Ru", "Ru", "Ru", "Sb", "Sb", "Sb", "Sb", "Sb", "Sb", "Sb", "Sb", "Sb", "Sb", "Ru", "Ru", "Ru", "Ru", "Ru", "Ru", "Ru", "Ru", "Ru", "Ru"], "cartesian_positions_angstrom": [[-7.665, 12.305, -17.576], [-5.896, 9.042, -17.501], [0.98, 7.969, -17.407], [-4.573, 5.752, -17.252], [2.461, 4.723, -17.106], [-1.481, 5.144, -16.604], [-4.691, 11.866, -16.505], [-9.86, 9.309, -16.327], [0.063, 1.955, -16.282], [-2.997, 8.371, -16.316], [-8.953, 11.702, -15.393], [-0.48, 7.178, -15.129], [-5.104, 9.648, -15.035], [-3.304, 5.982, -14.873], [-1.785, 3.273, -14.895], [-7.847, 16.038, -14.779], [-7.434, 10.012, -14.787], [-4.89, 7.487, -14.278], [1.748, 6.43, -13.913], [-8.123, 13.631, -14.178], [-0.206, 9.279, -14.053], [-0.351, 4.987, -13.998], [-3.879, 11.355, -13.878], [-6.319, 11.88, -13.764], [-10.202, 11.805, -13.388], [-9.546, 9.51, -13.43], [-1.845, 6.886, -13.278], [-7.014, 8.151, -13.168], [1.777, 4.131, -13.109], [-5.538, 5.546, -13.076], [-5.403, 9.821, -12.67], [-2.339, 4.653, -12.489], [-7.716, 10.466, -12.203], [-7.704, 15.37, -12.112], [-1.726, 2.432, -11.853], [-5.284, 13.142, -11.998], [1.082, 2.377, -11.629], [-0.135, 4.368, -11.625], [-3.353, 9.922, -11.569], [-5.954, 7.098, -11.478], [-4.339, 4.138, -11.452], [-2.108, 7.982, -11.254], [-7.668, 11.03, -9.862], [1.935, 6.788, -9.72], [-7.718, 16.228, -9.782], [-9.71, 12.24, -9.648], [-5.688, 12.348, -9.76], [0.007, 5.454, -9.553], [-3.809, 10.928, -9.495], [-1.996, 6.653, -9.398], [-3.882, 5.291, -9.439], [-5.69, 6.751, -9.25], [-7.714, 9.653, -7.846], [-1.89, 2.643, -7.728], [-7.716, 14.931, -7.795], [1.907, 2.69, -7.711], [-5.742, 13.656, -7.795], [0.001, 4.047, -7.68], [-3.825, 9.548, -7.614], [-1.963, 8.116, -7.585], [-3.837, 3.939, -7.584], [-5.794, 8.313, -7.582], [-5.768, 12.295, -5.826], [-1.932, 6.755, -5.71], [-5.774, 6.825, -5.753], [-9.623, 12.232, -5.777], [1.947, 6.77, -5.776], [-7.686, 10.902, -5.818], [-3.863, 5.421, -5.757], [-3.854, 10.925, -5.736], [-11.531, 10.836, -5.817], [0.008, 5.423, -5.77], [-7.693, 9.519, -3.846], [-3.846, 4.08, -3.846], [-3.846, 9.519, -3.846], [-7.693, 14.959, -3.846], [0.0, 4.08, -3.846], [-5.77, 13.599, -3.846], [-1.923, 8.159, -3.846], [-5.77, 8.159, -3.846], [-9.616, 13.599, -3.846], [-1.923, 2.72, -3.846], [-5.77, 12.239, -1.923], [-1.923, 6.8, -1.923], [-5.77, 6.8, -1.923], [-9.616, 12.239, -1.923], [1.923, 6.8, -1.923], [-7.693, 10.879, -1.923], [-3.846, 5.44, -1.923], [-3.846, 10.879, -1.923], [-11.539, 10.879, -1.923], [0.0, 5.44, -1.923], [-7.693, 9.519, 0.0], [-3.846, 4.08, 0.0], [-3.846, 9.519, 0.0], [-7.693, 14.959, 0.0], [0.0, 4.08, 0.0], [-5.77, 13.599, 0.0], [-1.923, 8.159, 0.0], [-5.77, 8.159, 0.0], [-9.616, 13.599, 0.0], [-1.923, 2.72, 0.0], [-5.77, 12.239, 1.923], [-1.923, 6.8, 1.923], [-5.77, 6.8, 1.923], [-9.616, 12.239, 1.923], [1.923, 6.8, 1.923], [-7.693, 10.879, 1.923], [-3.846, 5.44, 1.923], [-3.846, 10.879, 1.923], [-11.539, 10.879, 1.923], [0.0, 5.44, 1.923], [-7.693, 9.519, 3.846], [-3.846, 4.08, 3.846], [-3.846, 9.519, 3.846], [-7.693, 14.959, 3.846], [0.0, 4.08, 3.846], [-5.77, 13.599, 3.846], [-1.923, 8.159, 3.846], [-5.77, 8.159, 3.846], [-9.616, 13.599, 3.846], [-1.923, 2.72, 3.846], [-5.766, 12.184, 5.683], [-1.939, 6.837, 5.794], [-5.745, 6.782, 5.76], [-9.616, 12.208, 5.733], [1.916, 6.854, 5.863], [-7.69, 10.851, 5.734], [-3.825, 5.422, 5.787], [-3.83, 10.858, 5.811], [-11.569, 10.901, 5.771], [-0.011, 5.486, 5.781], [-5.818, 13.578, 7.511], [-7.69, 9.386, 7.566], [1.923, 2.76, 7.572], [-3.855, 4.092, 7.738], [-5.68, 8.15, 7.666], [0.004, 4.095, 7.691], [-1.93, 8.171, 7.744], [-7.68, 14.994, 7.696], [-3.817, 9.582, 7.822], [-1.917, 2.733, 7.911], [-7.862, 10.866, 9.316], [-5.913, 12.204, 9.375], [-9.656, 12.375, 9.523], [-2.069, 6.912, 9.705], [-5.838, 6.887, 9.656], [-3.824, 5.365, 9.754], [0.44, 5.112, 9.761], [-3.923, 10.99, 9.778], [-7.58, 16.156, 9.778], [-1.992, 1.959, 10.214], [-6.481, 13.646, 11.077], [-9.394, 10.498, 11.186], [-0.23, 6.658, 11.26], [-9.12, 13.868, 11.272], [2.208, 5.32, 11.329], [-5.936, 8.535, 11.454], [-7.053, 10.654, 11.604], [-3.846, 3.678, 11.586], [-5.097, 6.341, 12.011], [-2.224, 7.877, 11.846], [-3.97, 10.66, 12.206], [-0.451, 4.521, 12.275], [0.501, 1.005, 12.408], [-1.702, 2.535, 12.529], [-8.65, 8.806, 12.646], [-2.762, 5.494, 12.83], [-4.157, 8.333, 13.038], [-7.454, 14.908, 12.914], [-5.857, 12.131, 12.971], [-1.734, 9.87, 13.197], [1.21, 3.152, 13.312], [-6.898, 7.385, 13.392], [2.124, 5.586, 14.21], [-6.076, 9.796, 14.49], [-7.858, 12.903, 14.507], [-3.245, 3.281, 14.472], [-4.619, 6.409, 14.718], [-10.18, 10.115, 15.273], [-1.591, 5.858, 15.241], [-3.215, 9.011, 15.555], [-4.762, 12.388, 15.537], [-0.121, 2.592, 15.553], [-6.305, 5.862, 16.508], [-7.85, 9.292, 16.357], [-9.342, 12.261, 16.404], [0.623, 4.958, 16.276], [-0.864, 8.003, 16.422], [-5.102, 10.282, 17.018], [-6.718, 13.586, 16.927], [-0.458, 0.385, 16.86], [-2.11, 3.878, 16.87], [-3.508, 6.808, 17.022], [-5.94, 8.007, 17.894], [-7.456, 11.276, 17.97], [2.456, 3.606, 17.821], [1.076, 6.944, 17.901], [-4.454, 4.628, 18.006], [-3.462, 10.892, 19.004], [-8.908, 8.727, 18.848], [-10.466, 11.93, 18.915], [-0.402, 4.415, 18.791], [-1.967, 7.541, 18.953], [-4.345, 8.614, 19.841], [-5.849, 11.903, 19.862], [-7.42, 15.075, 19.798], [-1.257, 2.209, 19.844], [-2.728, 5.221, 19.853], [-7.05, 7.63, 20.385], [-8.549, 10.742, 20.41], [1.432, 3.216, 20.322], [-0.056, 6.419, 20.395], [-1.596, 9.588, 20.465], [-6.173, 9.839, 21.399], [-7.736, 13.033, 21.341], [2.307, 5.491, 21.313], [-3.099, 3.228, 21.447], [-4.656, 6.489, 21.294], [-3.296, 9.038, 22.349], [-4.728, 12.356, 22.352], [-10.239, 10.134, 22.329], [-0.089, 2.632, 22.334], [-1.722, 5.798, 22.313], [-6.196, 5.814, 23.283], [-7.865, 9.244, 23.288], [-9.318, 12.358, 23.267], [0.642, 4.947, 23.309], [-0.903, 8.07, 23.326], [-5.109, 10.29, 23.857], [-6.642, 13.468, 23.852], [-0.571, 0.582, 23.818], [-1.98, 3.734, 23.884], [-3.577, 6.942, 23.83], [-5.988, 7.989, 24.722], [-7.462, 11.231, 24.851], [2.53, 3.641, 24.683], [0.968, 6.981, 24.882], [-4.333, 4.679, 24.838], [-3.401, 10.875, 25.759], [-8.919, 8.656, 25.804], [-10.443, 11.987, 25.696], [-0.344, 4.421, 25.844], [-2.047, 7.572, 25.777], [-4.39, 8.695, 26.675], [-5.744, 11.697, 26.751], [-7.452, 15.196, 26.669], [-1.293, 2.212, 26.838], [-2.699, 5.219, 26.807], [-7.026, 7.517, 27.335], [-8.567, 10.792, 27.277], [1.497, 3.058, 27.284], [-0.178, 6.601, 27.374], [-1.499, 9.606, 27.287]]}}], "notes_on_the_results": {"notes": ["in its cell the two crystals have mixed, so the interface isn't abrupt: the barrier there is that of the mixed layer found, and not of the contact's own crystal and face, and the interface energy includes the heat of that reaction, as far as this thin cell and short search let it go", "the search could add or remove atoms at the chemical potentials given, as if from a reservoir, and the interface energy includes what that gained; had the two crystals been their only source, with pure elements left over, the same cells would give 0.03 J/m², or less if those elements reacted in turn"]}, "run_times": ["structure search with the learned potential PET-MAD (254 atoms): 899 s on 16 vCPUs (Intel Xeon).", "r²SCAN relaxation in our DFT code (254 atoms): 500 s on 60 vCPUs (AMD EPYC).", "r²SCAN single point in our DFT code (254 atoms): 535 s on 60 vCPUs (AMD EPYC)."]}